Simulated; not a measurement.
{"formula": "CaNiOs2O8", "space_group": "Cmmm", "property": "magnetic ground state among collinear orders", "method": {"name": "r²SCAN+U (U = 2.4 eV on Ni)", "program": "dft", "known_error": "On oxides and halides with a U in our tests, it told rightly whether a magnet has a net moment or is an antiferromagnet in 158 of 184, missed measured ordered moments by 0.3 μB on average, and gave an order to 10 of 11 that really have none. Its competing phases and elements may have used any of our builds. Put on one zero, their energies agreed within 0.13 meV per atom in nine of ten, but about one magnetic run in fifty ended in another state."}, "notes": ["The moments are spins alone, and a site's is that within a sphere whose radius is about 0.4 of its atom's shortest bond.", "A label such as O2 counts that element's sites, in the structure's order.", "The values with spin–orbit coupling rest on a further run, with no atom moved and the spins started along c. All the others leave it out."], "caution": "Some of these results are doubtful; see the notes after them.", "values": {"magnetic_order": "antiferromagnetic", "kind_of_order_is_decided_in_this_method": true, "net_moment_μB_per_formula_unit": 0.0, "site_moments_μB": {"Ni": [1.68, -1.68], "Os": [0.16, -0.16], "O2": [0.06, -0.06]}, "with_spin_orbit": {"sizes_of_spin_moments_μB": {"Ni": 1.67}}, "without_it_on_the_same_k_points": {"sizes_of_spin_moments_μB": {"Ni": 1.68}}, "list_of_orders": [{"order": "the ground state's order (spins opposed in all of the Ni–Ni pairs at 4.71 Å and none at 6.27 Å)", "energy_meV_per_magnetic_atom": -12.1}, {"order": "parallel spins", "energy_meV_per_magnetic_atom": 0}, {"order": "spins opposed in half of the Ni–Ni pairs at 4.71 Å and all at 6.27 Å", "energy_meV_per_magnetic_atom": 44}, {"order": "spins opposed in all of the Ni–Ni pairs at 4.71 Å and all at 6.27 Å", "energy_meV_per_magnetic_atom": 44}]}, "structure": {"cell": {"a": 6.537, "b": 6.793, "c": 6.268}, "sites": [["Ca", "2a", 0, 0, 0], ["Ni", "2d", 0, 0, 0.5], ["Os", "4l", 0, 0.5, 0.257], ["O", "4i", 0, 0.3296, 0], ["O", "4j", 0, 0.3097, 0.5], ["O", "8o", 0.2245, 0, 0.2734]], "relaxed_in": "r²SCAN+U (U = 2.4 eV on Ni)", "starting_structure": "a calculated one from the Alexandria database"}, "ground_state": {"method": "r²SCAN+U", "program": "dft", "energy_above_hull_meV_per_atom": 58}, "notes_on_the_results": {"notes": ["By their coarse meshes of k-points, the list's energies can be several meV off.", "Spins are opposed in all of the Ni–Ni pairs at 4.71 Å and in none at 6.27 Å. The spins form alternating (010) layers, 3.4 Å apart.", "This is the lowest state found from 15 collinear starts. The list's distances and energies, per Ni, are from rougher runs with fewer k-points, on the structure relaxed from parallel spins. With the full k-points, and relaxed only where that promised a gain, this state lies 9.3 meV per Ni below parallel spins. Relaxing this order promised next to no gain, so its structure is the one to which the parallel start relaxed. The list leaves out further states, from +45 up.", "The electrons with a U may settle in several states, and this is the lowest that a search found in this cell.", "The crystal comes out as a metal with its U, which suits insulators: a U favours moments, and an order of charges or orbitals that would open a gap can be missed."]}}